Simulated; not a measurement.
{"formula": "Y3Cu2CmO8", "space_group": "P4mm", "property": "relaxed structure and formation energy", "method": {"name": "r²SCAN", "program": "dft", "known_error": "On compounds of Pa to Cm in our tests, with or without rVV10, it missed over 50 measured formation enthalpies by 0.07 to 0.08 eV per atom and 147 volumes by 2.2% on average."}, "notes": ["DFT took every step of the relaxation. No distortion of lower symmetry was looked for, except any that an order of spins or orbitals brings, so the crystal may be unstable against one.", "The values with spin–orbit coupling rest on a further run, with no atom moved and the spins started along c. All the others leave it out. With Pa to Cm we haven't tested the coupling's effect on the formation energy against measurement, and it can differ much between functionals and between programs.", "The hull is built from a list of measured and predicted phases of these elements, in the same method. Most of those were relaxed by a learned potential and then loosely by DFT, which in a few left the potential's cell as it was.", "In our tests the cohesive energies of 22 transition metals missed by 0.4 eV per atom on average, and a compound carries its elements' errors in proportion.", "In our tests the cohesive energies of Th to Cm missed by up to 1 eV per atom.", "The density takes Cm's mass number as 247.", "A label such as Y1 counts that element's sites, in the structure's order.", "Our list of phases has no other structure of this formula, so none was compared.", "Nearly all the compounds of Cm from which the hull is built are copies of like elements' compounds, so a missing competing phase is likelier than usual.", "r²SCAN binds monovalent Cu in oxides too weakly against divalent Cu and the metal, by about 0.1 eV for each Cu atom in our test against measurement. So it makes Cu₂O unstable against CuO and Cu, though the real one is stable.", "Curium has no stable isotope, so this crystal is radioactive.", "Without a U, r²SCAN can turn an insulating oxide or halide with moments into a metal.", "r²SCAN can give a metal moments that are too large, or that the real one lacks, and can choose the wrong order."], "caution": "Some of these results are doubtful; see the notes after them.", "structure": {"cell": {"a": 3.863, "c": 11.766}, "sites": [["Y", "1a", 0, 0, 0], ["Y", "1a", 0, 0, 0.298], ["Y", "1b", 0.5, 0.5, 0.4923], ["Cu", "1a", 0, 0, 0.6406], ["Cu", "1b", 0.5, 0.5, 0.1478], ["Cm", "1b", 0.5, 0.5, 0.7961], ["O", "2c", 0.5, 0, 0.1473], ["O", "2c", 0.5, 0, 0.3944], ["O", "2c", 0.5, 0, 0.6397], ["O", "2c", 0.5, 0, 0.9017]], "relaxed_in": "r²SCAN", "before_relaxation": {"source": "a guess, made by putting other elements into another crystal's structure, with its cell estimated from like compounds, by learned potentials and a fit to DFT's volumes", "space_group": "P4mm", "cell": {"a": 3.858, "c": 11.882}, "sites": [["Y", "1a", 0, 0, 0], ["Y", "1a", 0, 0, 0.3008], ["Y", "1b", 0.5, 0.5, 0.4922], ["Cu", "1a", 0, 0, 0.6415], ["Cu", "1b", 0.5, 0.5, 0.1502], ["Cm", "1b", 0.5, 0.5, 0.7987], ["O", "2c", 0.5, 0, 0.1505], ["O", "2c", 0.5, 0, 0.3967], ["O", "2c", 0.5, 0, 0.6421], ["O", "2c", 0.5, 0, 0.9053]]}}, "values": {"formation_energy_eV_per_atom": -2.896, "energy_above_hull_meV_per_atom": 26, "cohesive_energy_eV_per_atom": 6.23, "band_gap_eV": 0.0, "states_at_fermi_level_per_eV_per_atom": 0.1, "unenhanced_sommerfeld_coefficient_mJ_per_K2_per_mol_of_atoms": 0.23, "density_g_per_cm3": 7.27, "volume_Å3_per_atom": 12.54, "magnetic_order": "antiferromagnetic", "kind_of_order_is_decided_in_this_method": true, "net_moment_μB_per_formula_unit": 0.0, "formation_energy_with_spin_orbit_eV_per_atom": -2.893, "band_gap_with_spin_orbit_eV": 0.0, "states_at_fermi_level_with_spin_orbit_per_eV_per_atom": 0.21, "dimensions_of_bonding": 3, "is_polar": true, "nearest_neighbours_Å": {"Cu–O": 1.93, "Y–O": 2.24, "Cm–O": 2.3}, "neighbours": {"Y1, Y2 and Y3": "8 O (4 at 2.24 to 2.25 and 4 at 2.59 to 2.62 Å) [YO₈ cube]", "Cu1 and Cu2": "4 O at 1.93 Å [CuO₄ square]", "Cm": "8 O (4 at 2.30 and 4 at 2.67 Å) [CmO₈ cube]", "O1": "2 Cu at 1.93 Å (180° apart) and 4 Y (2 at 2.59 and 2 at 2.62 Å)", "O2": "4 Y (2 at 2.24 and 2 at 2.25 Å)", "O3": "2 Cu at 1.93 Å (179° apart), 2 Y at 2.60 Å and 2 Cm at 2.67 Å", "O4": "2 Y at 2.25 Å and 2 Cm at 2.30 Å"}, "shortest_distances_of_other_pairs_Å": {"Y–Cu": 3.24, "Cu–Cm": 3.29, "Y–Y": 3.51, "Y–Cm": 3.57, "Cu–Cu": 3.86, "Cm–Cm": 3.86}, "lowest_mixture_of_other_formulas": [{"formula": "Y2O3", "space_group": "Ia-3", "share_of_atoms": 0.536, "formation_energy_eV_per_atom": -3.871, "structure_is_from": "the Materials Project"}, {"formula": "CuCm2O4", "space_group": "I4/mmm", "share_of_atoms": 0.25, "formation_energy_eV_per_atom": -2.732, "structure_is_by_analogy": true}, {"formula": "CuO", "space_group": "C2/c", "share_of_atoms": 0.214, "formation_energy_eV_per_atom": -0.771, "structure_is_from": "the Materials Project"}], "energy_above_that_mixture_meV_per_atom": 26}, "notes_on_the_results": {"notes": ["The states at the Fermi level are averaged over about 0.1 eV. Its bands overlap so little that this average may be what gives it most of them, so they and the Sommerfeld coefficient are only rough.", "Through its 8 O, Y1 shares a face with 1 Y, edges with 4 Y, 4 Cu and 4 Cm, and corners with 4 Y. Through its 8 O, Y2 shares a face with 1 Y, edges with 8 Y and 4 Cu, and corners with 4 Y. Through its 8 O, Y3 shares a face with 1 Cm, edges with 8 Y and 4 Cu, and corners with 4 Cm. Through its 4 O, Cu1 shares edges with 4 Y and 4 Cm, and corners with 4 Cu (Cu–O–Cu 179°). Through its 4 O, Cu2 shares edges with 8 Y, and corners with 4 Cu (Cu–O–Cu 180°). Through its 8 O, Cm shares a face with 1 Y, edges with 4 Y, 4 Cu and 4 Cm, and corners with 4 Y.", "The formation energy is relative to hcp Y (ferromagnetic in r²SCAN, unlike the real metal; the moments lower that metal by about 40 meV per Y atom), fcc Cu, antiferromagnetic distorted double hcp Cm and O₂ molecules.", "The relaxed crystal is itself among the listed phases, one built by analogy with a form of La₃NdCu₂O₈.", "It has no gap, as the valence and conduction bands overlap, by at least 0.04 eV.", "With spin–orbit coupling it has no gap, as the valence and conduction bands overlap by at least 0.13 eV. Without it there is none, as they overlap by at least 0.04 eV. The two overlaps come from different k-points, so a change in them needn't all be the coupling's."]}, "run_times": {"relaxation_and_ground_state": ["r²SCAN single point, 14 runs (spin-polarised): from 37 s (14 atoms, 50 k-points) to 2.5 min (14 atoms, 100 k-points, light settings) on 4 vCPUs (Intel Xeon), summing to 26 min.", "r²SCAN single point, 6 runs (spin-polarised): from 31 s (28 atoms, 64 k-points, light settings) to 3.2 min (28 atoms, 294 k-points) on 16 vCPUs (Intel Xeon), summing to 6.8 min.", "r²SCAN relaxation, 2 runs (spin-polarised): 4.0 min (14 atoms, 200 k-points, 8 steps) and 4.8 min (28 atoms, 100 k-points, 6 steps) on 16 vCPUs (Intel Xeon).", "r²SCAN single point with band energies, 2 runs (28 atoms, 294 k-points, spin-polarised): 2.9 min (bands at 9 k-points) and 6.0 min (bands at 123 k-points) on 16 vCPUs (Intel Xeon).", "r²SCAN single point with density of states (28 atoms, 64 k-points, 512-point k-mesh for the density of states, spin-polarised): 2.2 min on 16 vCPUs (Intel Xeon).", "r²SCAN+SOC single point with density of states (28 atoms, 64 k-points, 512-point k-mesh for the density of states): 21 min on 16 vCPUs (Intel Xeon).", "r²SCAN+SOC single point with band energies (28 atoms, 64 k-points, bands at 12 k-points): 10 min on 16 vCPUs (Intel Xeon).", "Together these used 17 vCPU-hours."]}}